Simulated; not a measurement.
{"molecule": "ZrCl3(dmae)", "what": "How trichloro(2-dimethylaminoethoxo)zirconium ionises, takes up an electron and breaks into ions, in the gas", "formula": "C4H10Cl3NOZr", "ligands": {"dmae": "2-dimethylaminoethoxo"}, "about": "Each species is calculated as one molecule in vacuum, in its lowest form found. Molecules are chosen to fill series, and some have never been made.", "series": ["The ions of MCl3(dmae), in the gas", "The ions of ZrCl3X, in the gas", "Ions by the loss of Cl from MCl3(dmae), in the gas", "Ions by the loss of Cl from ZrCl3X, in the gas", "Ions by the loss of dmae from MCl3(dmae), in the gas", "Ions by the loss of X from ZrCl3X, in the gas"], "method": {"program": "PySCF 2.15.1, with density fitting. Our own code converges most of its orbitals, by direct minimisation, moves the atoms, and does some of its sums in a faster order.", "structures": "Relaxed in ωB97X-D3(BJ) and def2-TZVP (def2-SVP on C and H past 12 atoms), with core potentials beyond Kr, and with diffuse s and p functions for an anion. Differences of its forces gave the harmonic vibrations. Hirshfeld's charges and spins rest on spherical, spin-restricted Hartree–Fock atoms in their ground configurations, with fractional fillings.", "search": "A neutral's shapes, conformers and spins were searched with the learned potential OrbMol-v2, and then with DFT. Each ion was relaxed in its likely spins, first in def2-SVP, from the neutral's structure, from forms that the potential proposed and, with up to 8 atoms, from stretched and bent ones. It's the lowest form that any start reached, even if its bonds changed. Other isomers weren't searched for, and may lie lower. dmae⁺ was also given a start with a hydrogen moved on to its N. For dmae⁺, a low form with other bonds that the search had passed over was then tried in ωB97M-V. Whatever its spin, such a further form is given only if, with the shared terms, it's over 0.05 eV below the first in ωB97M-V, and below it in another functional too.", "energies": "Differences of single points on those structures, with all electrons and scalar relativity (X2C), in x2c-TZVPPall with diffuse s, p and d functions (on H, x2c-TZVPall with a diffuse s). Each electronic state is the lowest found in ωB97X-D3(BJ), and the other methods start from it. Open shells are unrestricted, and so is a singlet where that was found to lower it. The main method is ωB97M-V, whose VV10 term is added after convergence, and B2GP-PLYP is a double hybrid. Each species has the spin that is lowest in ωB97M-V, unless all three other functionals put another lower. PBE0, and r²SCAN more so, tend to spread a hole or an extra electron too widely, which makes such ions too stable. An anion counts only if it holds its electron, in ωB97M-V and at its own structure, since the energy of one that doesn't depends on the basis.", "shared_terms": "Every method's value includes the same spin–orbit shift, from two-component X2C with Boettger's screening, in a split-valence basis, with 30% exact and 70% non-collinear Slater exchange, whose spin part is scaled where a transition metal's spin would otherwise change. In tests that scaling itself lowered a state by up to 0.14 eV (2% of an ionisation energy), and which states had it isn't recorded. The shift can also miss much of a degenerate level's lowering, which matters most in small radicals of heavy metals. Adiabatic values and thresholds are for 0 K, with the same unscaled zero-point energies. Vertical ones have none. An affinity is positive where the anion lies below the neutral.", "neutrals_whose_search_was_refined_in_PBE0-D3(BJ)_in_dft": ["ZrCl3(dmae)", "ZrCl3", "dmae"]}, "checks_against_measurements": ["On 24 measured vertical ionisation energies of transition metals' compounds (d⁰ and d¹⁰ halides and oxides, metallocenes and two carbonyls), ωB97M-V is off by a mean of 0.22 eV (2.3%), which passes the limit of 5% that was set beforehand, as do its trends. It had no case like this one, so this counts as unchecked.", "On 23 measured adiabatic ionisation energies of transition metals' compounds (small oxides, carbonyls, Cp compounds and three monofluorides), ωB97M-V is off by a mean of 0.22 eV (2.9%), which passes the limit of 5% that was set beforehand, as do its trends. It had no case like this one, so this counts as unchecked.", "On 36 measured adiabatic electron affinities of transition metals' compounds (mostly oxides and carbonyls, with only two halides), ωB97M-V is off by a mean of 0.20 eV (9.8%), which passes the limit of 12% that was set beforehand, as do its trends. It had no case like this one, so this counts as unchecked.", "On 14 measured vertical detachment energies (two thirds of them of metal halides' closed-shell anions), ωB97M-V is off by a mean of 0.13 eV (2.7%), but that is too few to judge. It gave no value for 1 more. Its mean signed error is -2.0%, and its largest is 0.22 eV. Its differences between related molecules are 17% off, and 5 of the 5 that are clearly not zero have the right sign. The other methods' mean errors are PBE0-D3(BJ) 11.1% on 14, r²SCAN-D4 15.0% on 14, B2GP-PLYP-D3(BJ) 5.4% on 14, CCSD(T) 1.2% on 14.", "On 16 measured thresholds of dissociative ionisation (of halomethanes, three hydrides and three carbonyls), ωB97M-V is off by a mean of 0.25 eV (2.1%), which passes the limit of 3% that was set beforehand, as do its trends. It had no case like this one, so this counts as unchecked.", "Vertical affinities and the other thresholds have no check of their own."], "check_of_the_search": "120 of these molecules, of up to 25 atoms, were drawn at random and calculated again from other starts, with twice the search. Of 63 main-group ones, 59 kept their ionisation energies and adiabatic affinity within 0.05 eV (about 0.5% of an ionisation energy), and in 1 a value changed by over 0.2 eV or only one search found the ion. Of 57 with a transition metal, 54 kept their ionisation energies and adiabatic affinity within 0.05 eV (about 0.5% of an ionisation energy), and in none a value changed by over 0.2 eV or only one search found the ion.", "check_in_a_second_code": "Psi4 1.11 repeated ωB97M-V's single points for 56 small molecules drawn at random, from its own first guess and with no search for the electronic state. Of 99 adiabatic ionisation energies and affinities, 88 agree within 0.02 eV (about 0.2% of an ionisation energy, or 1% of an affinity), and 9 differ by over 0.1 eV. In 8 of those Psi4's total energies are the higher, as they would be if it stopped in a higher state. The median difference is 0.3 meV. ", "doubts": ["Some of these results are doubtful; see the notes after them."], "ionisation": {"vertical_ionisation_energy": {"eV": {"ωB97M-V": 10.4, "PBE0-D3(BJ)": 9.93, "r²SCAN-D4": 9.57, "B2GP-PLYP-D3(BJ)": 10.37}, "agreement": "They agree on its sign, and span 0.83 eV (8% of ωB97M-V's).", "of_which_eV": {"spin–orbit": -0.01}}, "adiabatic_ionisation_energy": {"the_ion_is": "rearranged", "eV": {"ωB97M-V": 8.42, "PBE0-D3(BJ)": 8.17, "r²SCAN-D4": 8.1, "B2GP-PLYP-D3(BJ)": 8.45}, "agreement": "They agree on its sign, and span 0.35 eV (4% of ωB97M-V's).", "of_which_eV": {"zero-point": -0.09, "spin–orbit": 0.0}}, "the_ion's_relaxation_from_the_neutral's_structure_in_ωB97M-V_eV": -1.9, "the_orbital_that_is_emptied_in_ωB97M-V": {"percent_on": {"N 2p": 46, "Cl 3p": 20, "H 1s": 14, "C 2p": 7, "O 2p": 7}, "rms_radius_Å": 2.3, "without_that_electron_it_is_a": "doublet"}, "notes": ["ZrCl3(dmae)⁺ has 1 stretched or broken Zr–N bond (3.95 Å).", "A spectrum is unlikely to show the adiabatic value, since that form is so unlike the neutral, and a barrier may lie between them."]}, "attachment": {"vertical_electron_affinity": {"eV": {"ωB97M-V": 0.3, "PBE0-D3(BJ)": 0.31, "r²SCAN-D4": 0.33, "B2GP-PLYP-D3(BJ)": 0.11}, "agreement": "They agree on its sign, and span 0.22 eV (73% of ωB97M-V's).", "of_which_eV": {"spin–orbit": 0.0}}, "adiabatic_electron_affinity": {"eV": {"ωB97M-V": 0.89, "PBE0-D3(BJ)": 0.79, "r²SCAN-D4": 0.75, "B2GP-PLYP-D3(BJ)": 0.69}, "agreement": "They agree on its sign, and span 0.20 eV (22% of ωB97M-V's).", "of_which_eV": {"zero-point": 0.05, "spin–orbit": 0.0}}, "anion's_vertical_detachment_energy": {"eV": {"ωB97M-V": 1.37, "PBE0-D3(BJ)": 1.27, "r²SCAN-D4": 1.17, "B2GP-PLYP-D3(BJ)": 1.17}, "agreement": "They agree on its sign, and span 0.20 eV (15% of ωB97M-V's).", "of_which_eV": {"spin–orbit": 0.0}}, "the_ion's_relaxation_from_the_neutral's_structure_in_ωB97M-V_eV": -0.54, "the_extra_electron's_orbital_in_the_relaxed_anion_in_ωB97M-V": {"percent_on": {"Zr 4d": 73, "Cl 3p": 11, "Zr 5s": 6, "beyond the free atoms' filled and partly filled shells": 9}, "rms_radius_Å": 1.7, "without_that_electron_it_is_a": "singlet"}}, "breaking": {"a_threshold_is": "The least energy that an electron has to bring, for two parts at rest in their lowest forms. An ion can appear later than that, since no barrier or rate of breaking is calculated, and attachment happens only at the molecule's resonances, which aren't calculated either. A negative threshold means that the step gives out energy. To break a bond into neutrals or an ion pair, an electron usually has to excite the molecule first, which can take several eV more than the energy given. Only the breaks that are listed were calculated, and another, such as one within a ligand or the loss of H2 or HX, may need less.", "breaks": [{"parts": [{"species": "ZrCl2(dmae)", "name": "dichloro(2-dimethylaminoethoxo)zirconium", "spins": {"ZrCl2(dmae)": "doublet", "ZrCl2(dmae)⁺": "singlet", "ZrCl2(dmae)⁻": "singlet"}, "in_ωB97M-V_eV": {"adiabatic ionisation energy": 5.7, "adiabatic electron affinity": 0.57}}, {"species": "Cl", "name": "chlorine atom", "spins": {"Cl": "doublet", "Cl⁺": "triplet", "Cl⁻": "singlet"}, "in_ωB97M-V_eV": {"adiabatic ionisation energy": 12.99, "adiabatic electron affinity": 3.59}}], "thresholds": [{"bond dissociation energy at 0 K": "ZrCl3(dmae) → ZrCl2(dmae) + Cl", "eV": {"ωB97M-V": 4.94, "PBE0-D3(BJ)": 4.89, "r²SCAN-D4": 4.97, "B2GP-PLYP-D3(BJ)": 5.02}, "agreement": "They agree on its sign, and span 0.13 eV (3% of ωB97M-V's).", "of_which_eV": {"zero-point": -0.06, "spin–orbit": -0.04}}, {"dissociative ionisation": "e⁻ + ZrCl3(dmae) → ZrCl2(dmae)⁺ + Cl + 2 e⁻", "eV": {"ωB97M-V": 10.65, "PBE0-D3(BJ)": 10.54, "r²SCAN-D4": 10.62, "B2GP-PLYP-D3(BJ)": 10.6}, "agreement": "They agree on its sign, and span 0.11 eV (1% of ωB97M-V's).", "of_which_eV": {"zero-point": -0.04, "spin–orbit": -0.04}, "dissociation_energy_of_ZrCl3(dmae)⁺_into_these_in_ωB97M-V_eV": 2.23}, {"dissociative ionisation": "e⁻ + ZrCl3(dmae) → ZrCl2(dmae) + Cl⁺ + 2 e⁻", "eV": {"ωB97M-V": 17.93, "PBE0-D3(BJ)": 17.87, "r²SCAN-D4": 18.0, "B2GP-PLYP-D3(BJ)": 17.91}, "agreement": "They agree on its sign, and span 0.13 eV (1% of ωB97M-V's).", "of_which_eV": {"zero-point": -0.06, "spin–orbit": -0.01}, "dissociation_energy_of_ZrCl3(dmae)⁺_into_these_in_ωB97M-V_eV": 9.51}, {"dissociative attachment": "e⁻ + ZrCl3(dmae) → ZrCl2(dmae)⁻ + Cl", "eV": {"ωB97M-V": 4.38, "PBE0-D3(BJ)": 4.46, "r²SCAN-D4": 4.46, "B2GP-PLYP-D3(BJ)": 4.47}, "agreement": "They agree on its sign, and span 0.09 eV (2% of ωB97M-V's).", "of_which_eV": {"zero-point": -0.1, "spin–orbit": -0.04}, "dissociation_energy_of_ZrCl3(dmae)⁻_into_these_in_ωB97M-V_eV": 5.27}, {"dissociative attachment": "e⁻ + ZrCl3(dmae) → ZrCl2(dmae) + Cl⁻", "eV": {"ωB97M-V": 1.36, "PBE0-D3(BJ)": 1.37, "r²SCAN-D4": 1.4, "B2GP-PLYP-D3(BJ)": 1.51}, "agreement": "They agree on its sign, and span 0.15 eV (11% of ωB97M-V's).", "of_which_eV": {"zero-point": -0.06, "spin–orbit": 0.0}, "dissociation_energy_of_ZrCl3(dmae)⁻_into_these_in_ωB97M-V_eV": 2.25}, {"ion pair": "e⁻ + ZrCl3(dmae) → ZrCl2(dmae)⁺ + Cl⁻ + e⁻", "eV": {"ωB97M-V": 7.06, "PBE0-D3(BJ)": 7.02, "r²SCAN-D4": 7.05, "B2GP-PLYP-D3(BJ)": 7.09}, "agreement": "They agree on its sign, and span 0.07 eV (1% of ωB97M-V's).", "of_which_eV": {"zero-point": -0.04, "spin–orbit": 0.0}}]}, {"parts": [{"species": "ZrCl3", "name": "zirconium trichloride", "spins": {"ZrCl3": "doublet", "ZrCl3⁺": "singlet", "ZrCl3⁻": "singlet"}, "in_ωB97M-V_eV": {"adiabatic ionisation energy": 7.89, "adiabatic electron affinity": 1.42}}, {"species": "dmae", "name": "2-dimethylaminoethoxyl radical", "spins": {"dmae": "doublet", "dmae⁺": "singlet", "dmae⁻": "singlet"}, "in_ωB97M-V_eV": {"adiabatic ionisation energy, to dmae⁺ (rearranged)": 4.69, "adiabatic electron affinity": 1.74}, "notes": ["dmae⁺ has 1 stretched or broken C–H bond (2.31 Å) and 1 new N–H contact at a bonding distance (1.03 Å).", "In the search's def2-SVP, the lowest form with the neutral's bonds is a triplet 3.1 eV higher, which may not be a minimum."]}], "thresholds": [{"bond dissociation energy at 0 K": "ZrCl3(dmae) → ZrCl3 + dmae", "eV": {"ωB97M-V": 5.6, "PBE0-D3(BJ)": 5.33, "r²SCAN-D4": 5.21, "B2GP-PLYP-D3(BJ)": 5.88}, "agreement": "They agree on its sign, and span 0.67 eV (12% of ωB97M-V's).", "of_which_eV": {"zero-point": -0.18, "spin–orbit": 0.0}}, {"dissociative ionisation": "e⁻ + ZrCl3(dmae) → ZrCl3⁺ + dmae + 2 e⁻", "eV": {"ωB97M-V": 13.49, "PBE0-D3(BJ)": 13.14, "r²SCAN-D4": 12.98, "B2GP-PLYP-D3(BJ)": 13.7}, "agreement": "They agree on its sign, and span 0.72 eV (5% of ωB97M-V's).", "of_which_eV": {"zero-point": -0.16, "spin–orbit": 0.0}, "dissociation_energy_of_ZrCl3(dmae)⁺_into_these_in_ωB97M-V_eV": 5.07}, {"dissociative ionisation": "e⁻ + ZrCl3(dmae) → ZrCl3 + dmae⁺ (rearranged) + 2 e⁻", "eV": {"ωB97M-V": 10.29, "PBE0-D3(BJ)": 10.22, "r²SCAN-D4": 10.27, "B2GP-PLYP-D3(BJ)": 10.43}, "agreement": "They agree on its sign, and span 0.21 eV (2% of ωB97M-V's).", "of_which_eV": {"zero-point": -0.04, "spin–orbit": 0.0}, "dissociation_energy_of_ZrCl3(dmae)⁺_into_these_in_ωB97M-V_eV": 1.87}, {"dissociative attachment": "e⁻ + ZrCl3(dmae) → ZrCl3⁻ + dmae", "eV": {"ωB97M-V": 4.18, "PBE0-D3(BJ)": 4.04, "r²SCAN-D4": 3.92, "B2GP-PLYP-D3(BJ)": 4.58}, "agreement": "They agree on its sign, and span 0.66 eV (16% of ωB97M-V's).", "of_which_eV": {"zero-point": -0.2, "spin–orbit": 0.0}, "dissociation_energy_of_ZrCl3(dmae)⁻_into_these_in_ωB97M-V_eV": 5.07}, {"dissociative attachment": "e⁻ + ZrCl3(dmae) → ZrCl3 + dmae⁻", "eV": {"ωB97M-V": 3.86, "PBE0-D3(BJ)": 3.76, "r²SCAN-D4": 3.7, "B2GP-PLYP-D3(BJ)": 4.06}, "agreement": "They agree on its sign, and span 0.36 eV (9% of ωB97M-V's).", "of_which_eV": {"zero-point": -0.23, "spin–orbit": 0.0}, "dissociation_energy_of_ZrCl3(dmae)⁻_into_these_in_ωB97M-V_eV": 4.75}, {"ion pair": "e⁻ + ZrCl3(dmae) → ZrCl3⁻ + dmae⁺ (rearranged) + e⁻", "eV": {"ωB97M-V": 8.87, "PBE0-D3(BJ)": 8.94, "r²SCAN-D4": 8.99, "B2GP-PLYP-D3(BJ)": 9.13}, "agreement": "They agree on its sign, and span 0.26 eV (3% of ωB97M-V's).", "of_which_eV": {"zero-point": -0.06, "spin–orbit": 0.0}}]}], "notes": ["In ωB97M-V the lowest dissociative ionisation here is e⁻ + ZrCl3(dmae) → ZrCl3 + dmae⁺ (rearranged) + 2 e⁻, at 10.29 eV. It's the lowest in the other methods too.", "Of the thresholds given, the lowest whose ion keeps its own bonds is e⁻ + ZrCl3(dmae) → ZrCl2(dmae)⁺ + Cl + 2 e⁻, at 10.65 eV.", "In ωB97M-V the lowest dissociative attachment here is e⁻ + ZrCl3(dmae) → ZrCl2(dmae) + Cl⁻, at 1.36 eV. It's the lowest in the other methods too."]}, "structures": [{"species": "ZrCl3(dmae)", "spin": "singlet", "in_ωB97X-D3(BJ)": {"parts": [{"part": "Zr", "count": 1, "Hirshfeld_charge_e": 0.61}, {"part": "Cl", "count": 2, "distances_Å": {"Zr–Cl": 2.36}, "Hirshfeld_charge_e": -0.21}, {"part": "Cl", "count": 1, "distances_Å": {"Zr–Cl": 2.38}, "Hirshfeld_charge_e": -0.23}, {"part": "dmae", "count": 1, "distances_Å": {"Zr–O": 1.932, "Zr–N": 2.473}, "Hirshfeld_charge_e": 0.05}], "angles_degrees": {"Cl–Zr–Cl": [99, 102, 115], "Cl–Zr–N": [83, 87, 168], "Cl–Zr–O": [98, 111, 126], "N–Zr–O": [72]}, "zero_point_energy_eV": 4.113, "atoms_Å": "Zr 0.000 0.000 0.000; Cl 2.244 -0.250 -0.686; Cl 0.131 1.786 1.532; Cl -0.778 -1.692 1.481; O -1.057 0.877 -1.359; C -1.337 0.446 -2.671; C -0.533 -0.824 -2.934; N -0.583 -1.673 -1.725; C -1.956 -2.171 -1.507; C 0.330 -2.822 -1.852; H -1.054 1.230 -3.393; H -2.421 0.273 -2.779; H 0.522 -0.565 -3.110; H -0.907 -1.370 -3.820; H -1.954 -2.885 -0.677; H -2.631 -1.346 -1.243; H -2.333 -2.669 -2.419; H -0.007 -3.504 -2.653; H 0.353 -3.368 -0.898; H 1.343 -2.467 -2.078"}}, {"species": "ZrCl3(dmae)⁺", "spin": "doublet", "⟨S²⟩_in_ωB97M-V": 0.75, "starts_relaxed": {"by the learned potential": 24, "by DFT": 2}, "in_ωB97X-D3(BJ)": {"parts": [{"part": "Zr", "count": 1, "Hirshfeld_charge_e": 0.71, "Hirshfeld_spin": 0.0}, {"part": "Cl", "count": 1, "distances_Å": {"Zr–Cl": 2.342}, "Hirshfeld_charge_e": -0.17, "Hirshfeld_spin": 0.0}, {"part": "Cl", "count": 1, "distances_Å": {"Zr–Cl": 2.309}, "Hirshfeld_charge_e": -0.14, "Hirshfeld_spin": 0.0}, {"part": "Cl", "count": 1, "distances_Å": {"Zr–Cl": 2.327}, "Hirshfeld_charge_e": -0.16, "Hirshfeld_spin": 0.0}, {"part": "dmae", "count": 1, "distances_Å": {"Zr–O": 1.899, "Zr–N": 3.947}, "Hirshfeld_charge_e": 0.76, "Hirshfeld_spin": 0.99}], "angles_degrees": {"Cl–Zr–Cl": [108, 114, 115], "Cl–Zr–N": [70, 90, 150], "Cl–Zr–O": [102, 105, 112], "N–Zr–O": [42]}, "zero_point_energy_eV": 4.022, "atoms_Å": "Zr 0.000 0.000 0.000; Cl -0.692 -1.622 1.541; Cl -1.075 2.032 0.218; Cl -0.108 -0.948 -2.123; O 1.854 0.134 0.387; C 3.177 0.051 0.814; C 3.790 -1.296 0.383; N 3.001 -2.406 0.886; C 2.280 -3.253 -0.034; C 2.883 -2.635 2.305; H 3.227 0.168 1.909; H 3.783 0.851 0.358; H 4.808 -1.381 0.800; H 3.831 -1.368 -0.711; H 3.002 -3.955 -0.493; H 1.502 -3.816 0.497; H 1.845 -2.641 -0.840; H 2.951 -3.716 2.506; H 1.877 -2.296 2.621; H 3.657 -2.085 2.853"}}, {"species": "ZrCl3(dmae)⁻", "spin": "doublet", "⟨S²⟩_in_ωB97M-V": 0.75, "starts_relaxed": {"by the learned potential": 24, "by DFT": 2}, "in_ωB97X-D3(BJ)": {"parts": [{"part": "Zr", "count": 1, "Hirshfeld_charge_e": 0.38, "Hirshfeld_spin": 0.8}, {"part": "Cl", "count": 1, "distances_Å": {"Zr–Cl": 2.503}, "Hirshfeld_charge_e": -0.36, "Hirshfeld_spin": 0.06}, {"part": "Cl", "count": 1, "distances_Å": {"Zr–Cl": 2.466}, "Hirshfeld_charge_e": -0.38, "Hirshfeld_spin": 0.04}, {"part": "Cl", "count": 1, "distances_Å": {"Zr–Cl": 2.5}, "Hirshfeld_charge_e": -0.35, "Hirshfeld_spin": 0.03}, {"part": "dmae", "count": 1, "distances_Å": {"Zr–O": 2.009, "Zr–N": 2.514}, "Hirshfeld_charge_e": -0.28, "Hirshfeld_spin": 0.07}], "angles_degrees": {"Cl–Zr–Cl": [96, 100, 120], "Cl–Zr–N": [82, 83, 157], "Cl–Zr–O": [98, 101, 144], "N–Zr–O": [72]}, "zero_point_energy_eV": 4.059, "atoms_Å": "Zr 0.000 0.000 0.000; Cl 2.307 -0.343 -0.910; Cl -0.391 1.649 1.791; Cl -0.214 -2.024 1.450; O -0.859 1.024 -1.499; C -1.202 0.542 -2.755; C -0.509 -0.800 -3.003; N -0.605 -1.644 -1.803; C -1.986 -2.057 -1.542; C 0.249 -2.828 -1.930; H -0.892 1.248 -3.553; H -2.303 0.433 -2.850; H 0.563 -0.622 -3.179; H -0.932 -1.318 -3.891; H -2.005 -2.673 -0.633; H -2.619 -1.177 -1.368; H -2.399 -2.638 -2.393; H -0.085 -3.470 -2.770; H 0.209 -3.398 -0.991; H 1.287 -2.509 -2.093"}}], "notes_on_the_results": {"doubts": ["The methods disagree on the spin of ZrCl3⁻: the triplet is lower in PBE0-D3(BJ), by up to 0.02 eV. The relaxed ZrCl3⁻ is taken as the singlet in every method.", "In the reference determinant of B2GP-PLYP-D3(BJ), ZrCl3⁻ is a mixture of spins (⟨S²⟩ is 0.62, against 0.00 for a pure singlet), which makes B2GP-PLYP-D3(BJ) less sure."]}, "run_times": ["ωB97X-D3(BJ) relaxations of a neutral species, with its vibrations, and its single points in four functionals and with spin–orbit coupling, and its ions at that structure, its Hartree–Fock orbitals and its dipole in small fields, in PySCF (20 atoms): 1,537 s on 16 vCPUs (AMD EPYC).", "search over the ions' shapes, conformers and spins, with the learned potential OrbMol-v2, 4 runs (4 to 20 atoms): 20 to 144 s each on 4 vCPUs (AMD EPYC).", "ωB97X-D3(BJ) relaxations of a cation, with its vibrations, and its single points in four functionals and with spin–orbit coupling, in PySCF (20 atoms): 1,878 s on 16 vCPUs (AMD EPYC).", "ωB97X-D3(BJ) relaxations of an anion, with its vibrations, and its single points in four functionals and with spin–orbit coupling, in PySCF (20 atoms): 2,405 s on 16 vCPUs (AMD EPYC).", "search over shapes, conformers and spins, with the learned potential OrbMol-v2 (19 atoms): 30 s on 4 vCPUs (Intel Xeon).", "ωB97X-D3(BJ) relaxations of a neutral species, with its vibrations, and its single points in four functionals and with spin–orbit coupling, and its ions at that structure, its Hartree–Fock orbitals and its dipole in small fields, in PySCF, 2 runs (16 to 19 atoms): 694 to 3,481 s each on 8 vCPUs (AMD EPYC).", "ωB97X-D3(BJ) relaxations of a cation, with its vibrations, and its single points in four functionals and with spin–orbit coupling, in PySCF, 2 runs (16 to 19 atoms): 469 to 1,140 s each on 8 vCPUs (AMD EPYC, Intel Xeon).", "ωB97X-D3(BJ) relaxations of an anion, with its vibrations, and its single points in four functionals and with spin–orbit coupling, in PySCF, 2 runs (16 to 19 atoms): 386 to 3,004 s each on 8 vCPUs (AMD EPYC).", "ωB97X-D3(BJ) relaxations of a neutral species, with its vibrations, and its single points in four functionals and with spin–orbit coupling, and its ions at that structure, its Hartree–Fock orbitals and its dipole in small fields, in PySCF, 2 runs (1 to 4 atoms): 20 to 479 s each on 4 vCPUs (AMD EPYC).", "ωB97X-D3(BJ) relaxations of a cation, with its vibrations, and its single points in four functionals and with spin–orbit coupling, in PySCF, 2 runs (1 to 4 atoms): 14 to 255 s each on 4 vCPUs (AMD EPYC).", "ωB97X-D3(BJ) relaxations of an anion, with its vibrations, and its single points in four functionals and with spin–orbit coupling, in PySCF, 2 runs (1 to 4 atoms): 13 to 1,141 s each on 4 vCPUs (AMD EPYC).", "ωB97X-D3(BJ) relaxations of a cation, with a single point in ωB97M-V, in PySCF (16 atoms): 28 s on 4 vCPUs (AMD EPYC)."]}